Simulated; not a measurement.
{"formula": "In0.75Ga6.25Te10", "space_group": "R32", "property": "random alloy", "of": {"alloy": "(In1-xGax)7Te10", "x": 0.893}, "method": {"name": "r²SCAN+rVV10 on a special quasirandom cell of 68 atoms, at 0 K and without the entropy of mixing; the gap is HSE06's without spin–orbit coupling, self-consistent on one k-point, plus what a dense mesh adds in the end members, and with degenerate band edges averaged", "program": "The DFT code, and icet 4.0 for the arrangement", "known_error": "In our tests on 150 semiconductors to which it gave 1 to 4 eV, HSE06 missed the measured gap by 0.3 eV on average, and was up to about 1 eV too narrow in ionic ones."}, "notes": ["A point with no name holds a band edge of an end member, and in the alloy may lie on a valley's slope.", "The gap with spin–orbit coupling is HSE06's, less the 0.08 eV that the coupling takes from the end members' gaps in r²SCAN+rVV10, in proportion.", "In our tests two codes' mixing energies differed by up to 1.3 meV per atom, which here would be 0.03 eV in the interaction parameter.", "The cell holds only 3 In atoms, so it is a rough stand-in for a random alloy, above all for the bowing.", "In so small a cell the nearest of the shared sites are filled in an ordered way, and not at random.", "The distances are means over each shared site's 4 nearest atoms.", "In could take 3 kinds of site, and which it prefers wasn't sought.", "The formation energy is relative to α-Ga, fcc In and trigonal Te.", "Coordinates of k are in the reciprocal axes of the conventional cell."], "caution": "Some of these results are doubtful; see the notes after them.", "structure": {"cell": {"a": 14.448, "c": 18.048}, "sites": [[{"In": 0.107, "Ga": 0.893}, "6c", 0, 0, 0.0705], [{"In": 0.107, "Ga": 0.893}, "18f", -0.0034, 0.5833, 0.2511], [{"In": 0.107, "Ga": 0.893}, "18f", 0.0791, 0.8856, 0.2693], ["Te", "6c", 0, 0, 0.3317], ["Te", "9d", 0.4122, 0, 0], ["Te", "9e", 0.8293, 0, 0.5], ["Te", "18f", 0.0312, 0.5652, 0.3952], ["Te", "18f", 0.0531, 0.1933, 0.129]], "relaxed_in": "r²SCAN+rVV10", "starting_structure": "one between the relaxed In7Te10 and Ga7Te10, both begun in the structure of In7Te10, which is a measured one from the Crystallography Open Database"}, "values": {"band_gap_eV": 1.6, "band_gap_with_spin_orbit_eV": 1.52, "gap_type": null, "valence_top_at": "near k = (0.33, 0, 0)", "conduction_bottom_at": "zone-boundary point k = (0.5, 0, 0.5)", "least_direct_gap_eV": 1.62, "gaps_to_the_conduction_edge_at_other_points_eV": {"near k = (0, 0.6, 0.48)": 1.66, "Γ": 2.02}, "bowing_at_this_x_eV": 0.11, "end_members_gaps_in_this_structure_eV": {"In7Te10": 1.72, "Ga7Te10": 1.59}, "mixing_energy_meV_per_atom": 2.4, "interaction_parameter_eV_per_shared_site": 0.061, "formation_energy_eV_per_atom": -0.389, "density_g_per_cm3": 5.49, "volume_Å3_per_atom": 31.99, "volume_above_vegards_law_percent": 0.1, "mean_nearest_neighbour_distances_Å": {"In–Ga": 2.6, "In–Te": 2.81, "Ga–Ga": 2.49, "Ga–Te": 2.64}}, "ground_state": {"method": "r²SCAN+rVV10", "program": "dft", "energy_above_hull_meV_per_atom": 2}, "notes_on_the_results": {"notes": ["The direct and indirect gaps are too close to tell which is the smaller.", "The bowing is of the gap from near k = (0.33, 0, 0) to zone-boundary point k = (0.5, 0, 0.5), which is 1.85 eV in In7Te10 and 1.59 in Ga7Te10.", "The structure is the supercell's average, in In7Te10's symmetry, and the atoms lie up to 0.21 Å from its sites. A learned potential took the relaxation's first steps, and DFT finished it."]}, "run_times": {"this_property": ["The learned potential PET-MAD, first guess at the structure, which DFT may not use, 2 runs (34 atoms): 11 to 15 s each on 4 vCPUs (AMD EPYC).", "r²SCAN+rVV10 single point (34 atoms, 3×3×3 k-mesh, spin-polarised): 28 s on 16 vCPUs (AMD EPYC).", "r²SCAN+rVV10 single point (34 atoms, 9 k-points): 32 s on 4 vCPUs (AMD EPYC).", "r²SCAN+rVV10 relaxation, 2 runs (34 atoms): 28 s (32 k-points, 2 steps) and 71 s (3×3×3 k-mesh, 9 steps) on 16 vCPUs.", "r²SCAN+rVV10 single point with band energies, 3 runs (34 atoms, 3×3×3 k-mesh): from 35 s (bands at 25 k-points) to 60 s (bands at 31 k-points) on 16 vCPUs (AMD EPYC), summing to 2.2 min.", "r²SCAN+rVV10+SOC single point with band energies (34 atoms, 9 k-points, bands at 9 k-points): 64 s on 16 vCPUs (AMD EPYC).", "r²SCAN+rVV10 single point, 5 runs (34 atoms): from 16 s (16 k-points) to 35 s (3×3×3 k-mesh, spin-polarised) on 16 vCPUs (AMD EPYC), summing to 2.2 min.", "r²SCAN+rVV10 relaxation, 3 runs: from 22 s (34 atoms, 2×2×2 k-mesh, 7 steps) to 1.9 min (68 atoms, 2×2×2 k-mesh, 6 steps) on 16 vCPUs (AMD EPYC), summing to 3.0 min.", "r²SCAN+rVV10 single point with band energies, 6 runs: from 11 s (34 atoms, 2 k-points, bands at 4 k-points) to 61 s (68 atoms, 1 k-point, bands at 10 k-points) on 16 vCPUs (AMD EPYC), summing to 3.6 min.", "The learned potential PET-MAD, relaxations of the shaken end members, with the choice of their supercell (68 atoms): 51 s on 4 vCPUs (AMD EPYC).", "HSE06 single point with band energies, 2 runs (34 atoms, bands at 4 k-points): 93 s (4 k-points) and 1.9 min (2×2×2 k-mesh) on 32 vCPUs (AMD EPYC).", "HSE06 single point with band energies, 2 runs (34 atoms, 2 k-points, bands at 4 k-points): 5.6 to 8.4 min each on 16 vCPUs (AMD EPYC).", "icet and the learned potential PET-MAD, search for a special quasirandom structure, and its relaxation to start DFT from (68 atoms): 64 s on 4 vCPUs (AMD EPYC).", "r²SCAN+rVV10+SOC single point with band energies, 2 runs (34 atoms, 2 k-points, bands at 4 k-points): 50 to 60 s each on 16 vCPUs (AMD EPYC).", "HSE06 single point with unfolded bands (68 atoms, 1 k-point, bands at 4 k-points): 23 min on 32 vCPUs (AMD EPYC).", "Together these used 23 vCPU-hours.", "Of these, the runs added for a random alloy's supercell (methods run: a learned potential, r²SCAN+rVV10, HSE06, r²SCAN+rVV10+SOC) used 22 vCPU-hours.", "A calculation may also rest on runs that weren't added for it.", "Its runs, timed or not, include those on its pure end members."]}}